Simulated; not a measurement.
{"formula": "CaGa5", "space_group": "I4/mmm", "property": "relaxed structure and formation energy", "method": {"name": "r²SCAN", "program": "dft", "known_error": "On alloys and other crystals with few anions or none in our tests, it missed measured formation enthalpies by 0.05 eV per atom and volumes by 1.5% on average. Its competing phases and elements may have used any of our builds. Put on one zero, their energies agreed within 0.13 meV per atom in nine of ten, but about one magnetic run in fifty ended in another state."}, "notes": ["A learned potential took the relaxation's first steps, and DFT finished it. No distortion of lower symmetry was looked for, except any that an order of spins or orbitals brings, so the crystal may be unstable against one.", "The hull is built from a list of measured and predicted phases of these elements, in the same method. Most of those were relaxed by a learned potential and then loosely by DFT, which in a few left the potential's cell as it was.", "The states at the Fermi level are averaged over about 0.1 eV.", "A label such as Ga1 counts that element's sites, in the structure's order.", "The formation energy is relative to fcc Ca and α-Ga."], "values": {"formation_energy_eV_per_atom": -0.343, "energy_above_hull_meV_per_atom": 9, "cohesive_energy_eV_per_atom": 3.06, "band_gap_eV": 0.0, "states_at_fermi_level_per_eV_per_atom": 0.25, "unenhanced_sommerfeld_coefficient_mJ_per_K2_per_mol_of_atoms": 0.59, "density_g_per_cm3": 5.4, "volume_Å3_per_atom": 19.94, "magnetic_order": "none", "dimensions_of_bonding": 3, "is_polar": false, "nearest_neighbours_Å": {"Ga–Ga": 2.45, "Ca–Ga": 3.26}, "neighbours": {"Ca": "16 Ga at 3.26 to 3.40 Å", "Ga1": "8 Ga (4 at 2.58 and 4 at 3.04 Å) and 4 Ca at 3.38 Å [distorted cuboctahedron]", "Ga2": "5 Ga (1 at 2.45 and 4 at 2.58 Å) and 4 Ca at 3.26 Å", "Ga3": "5 Ga (1 at 2.45 and 4 at 2.55 Å) and 4 Ca at 3.30 Å", "Ga4": "7 Ga (1 at 2.45, 2 at 2.55 and 4 at 3.04 Å) and 2 Ca at 3.40 Å"}, "lowest_mixture_of_other_formulas": [{"formula": "CaGa4", "space_group": "I4/mmm", "share_of_atoms": 0.833, "formation_energy_eV_per_atom": -0.422, "structure_is_from": "the Materials Project"}, {"formula": "Ga", "share_of_atoms": 0.167}], "energy_above_that_mixture_meV_per_atom": 9}, "structure": {"cell": {"a": 4.302, "c": 25.858}, "sites": [["Ca", "4e", 0, 0, 0.1492], ["Ga", "4d", 0, 0.5, 0.25], ["Ga", "4e", 0, 0, 0.3051], ["Ga", "4e", 0, 0, 0.4], ["Ga", "8g", 0, 0.5, 0.0473]], "relaxed_in": "r²SCAN", "before_relaxation": {"source": "a calculated one, made by putting other elements into a structure from the Materials Project or the Crystallography Open Database and relaxing it with the learned potential PET-OMat", "space_group": "I4/mmm", "cell": {"a": 4.356, "c": 26.439}, "sites": [["Ca", "4e", 0, 0, 0.1474], ["Ga", "4d", 0, 0.5, 0.25], ["Ga", "4e", 0, 0, 0.3047], ["Ga", "4e", 0, 0, 0.3991], ["Ga", "8g", 0, 0.5, 0.047]]}}, "notes_on_the_results": {"notes": ["Learned potentials relaxed some other structures of this formula and put them higher, and DFT didn't calculate them. The nearest are in space groups Amm2, P-6m2 and P-62m, and are estimated to lie about 160, 170 and 175 meV per atom higher.", "The relaxed crystal is itself among the listed phases, one built by analogy with a form of YbGa₅.", "No moments survive from a start with parallel spins."]}, "run_times": {"relaxation_and_ground_state": ["r²SCAN single point, 4 runs (12 atoms): from 11 s (49 k-points, spin-polarised) to 18 s (128 k-points, spin-polarised, light settings) on 4 vCPUs (AMD EPYC), summing to 58 s.", "r²SCAN relaxation, 2 runs (12 atoms): 9 s (144 k-points, 6 steps) and 12 s (400 k-points, 5 steps) on 16 vCPUs (AMD EPYC).", "r²SCAN single point with band energies (12 atoms, 243 k-points, bands at 127 k-points): 12 s on 16 vCPUs (AMD EPYC).", "Together these used 13 vCPU-minutes."]}}